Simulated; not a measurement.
{"formula": "In7AlSb8", "space_group": "F-43m", "property": "second-order optical susceptibility", "method": {"name": "r²SCAN perturbation theory to third order, for the electrons at low frequency with the ions held, on the structure from r²SCAN+rVV10", "program": "The DFT code, with our own scripts for the figures over directions", "known_error": "The error of these figures isn't known, since our tests against measurement counted no such run."}, "notes": ["The response has local fields but no excitons, and keeps r²SCAN's own gap, which is about 0.3 eV on its k-mesh, though a mesh can miss the band edges.", "A direction in square brackets is a lattice vector's.", "If spin–orbit coupling, which this response leaves out, makes the real gap narrower than r²SCAN's is without it, the electrons' response is probably larger, and if it closes or inverts the gap these values don't hold.", "The remaining notes are on the crystal's structure and ground state.", "The ground state's two gaps alone don't show whether spin–orbit coupling has inverted the bands.", "With spin–orbit coupling a gap in r²SCAN+rVV10 is usually too narrow, unless the bands are inverted, so it needn't be nearer the real one than the gap without."], "caution": "Some of these results are doubtful; see the notes after them.", "values": {"powder_d_pm_per_V": null, "largest_d_with_pump_and_harmonic_polarised_alike_pm_per_V": null}, "structure": {"cell": {"a": 12.947}, "sites": [["In", "4a", 0, 0, 0], ["In", "24g", 0.0008, 0.25, 0.25], ["Al", "4b", 0.5, 0.5, 0.5], ["Sb", "16e", 0.3792, 0.3792, 0.3792], ["Sb", "16e", 0.875, 0.875, 0.875]], "relaxed_in": "r²SCAN+rVV10", "starting_structure": "an ordered model of a disordered alloy, made by putting other elements into a structure from the Materials Project or the Crystallography Open Database and relaxing it with the learned potential PET-OMat"}, "ground_state": {"method": "r²SCAN+rVV10", "program": "dft", "energy_above_hull_meV_per_atom": 5, "magnetic_order": "none"}, "notes_on_the_results": {"notes": ["This run failed a check, so its figures are only in these notes, as calculated, and aren't given as values. In r²SCAN+rVV10 the least direct gap is only 0.34 eV, under our limit of 0.7 eV, below which a response of third order depends strongly on the gap, and may not be converged.", "d = χ⁽²⁾/2 in pm/V, with x, y and z along a, b and c: d₁₄ = −382, and symmetry gives the rest.", "Kurtz and Perry's root mean square over orientations, as for a powder, is 323 pm/V. With the pump and its harmonic polarised alike, d reaches 441 pm/V, along [111].", "The electrons' refractive index at low frequency is 3.795. Miller's ratio, the powder's d over the cube of the mean susceptibility of 13.4, is 0.134 pm/V. The run bounds its own numerical error at 0.31 pm/V in an entry of d.", "The remaining notes are on the crystal's structure and ground state.", "In r²SCAN+rVV10, a gap as narrow as this crystal's is often half the real one, or less."]}, "run_times": {"this_property": ["r²SCAN DFPT Raman tensors and χ⁽²⁾ with their ground state (16 atoms, 3×3×3 k-mesh, 5×5×5 k-mesh for the density and further k-points of its own for the field's response): 27 min on 16 vCPUs (AMD EPYC)."]}}